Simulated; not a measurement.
{"formula": "WMoSe4", "space_group": "Cmm2", "property": "self-trapping of a carrier as a small polaron", "of": {"carrier": "hole"}, "method": {"name": "r²SCAN+rVV10 supercell at one k-point, searched from several distortions in PBEsol, with the carrier's self-interaction avoided by taking its energy from an orbital of the distorted, neutral cell and its forces from a run with a twentieth of it", "program": "VASP 6.6.1, with our DFT code for the permittivities", "known_error": "In 34 cases in oxides and halides, of which only three were free holes, it agreed with measurement on whether a carrier traps itself."}, "notes": ["A starting distortion around a single atom was calculated for Mo, W and Se.", "The values leave out spin–orbit coupling."], "caution": "The crystal's structure or ground state is in some doubt; see the notes after the results.", "structure": {"cell": {"a": 3.311, "b": 13.329, "c": 5.713}, "sites": [["W", "2a", 0, 0, 0], ["Mo", "2b", 0, 0.5, 0.4978], ["Se", "4e", 0, 0.1247, 0.3323], ["Se", "4e", 0, 0.3756, 0.8327]], "relaxed_in": "r²SCAN+rVV10", "starting_structure": "a calculated one from the Open Quantum Materials Database"}, "values": {"trapping_energy_eV": 0.0}, "ground_state": {"method": "r²SCAN+rVV10", "program": "our DFT code", "energy_above_hull_meV_per_atom": 6, "magnetic_order": "none"}, "notes_on_the_results": {"notes": ["The supercell has 48 atoms, and its images lie 10.1 Å apart. In that cell, at one mean-value k-point, away from Γ, VASP relaxed eight starting distortions with PBEsol, in which none bound the hole, and then the likeliest of them with r²SCAN+rVV10. In r²SCAN+rVV10, at that k-point, the undistorted cell's highest filled orbital is 40% on Mo, 36% on W and 24% on Se, counting only what lies within spheres about the atoms.", "No self-trapped hole was found. From the likeliest starting structure it spread too far to count as localised in both functionals, even when the forces that it exerts on the atoms were artificially increased. So the trapping energy is given as 0. A large polaron, wider than the cell, isn't ruled out.", "The remaining notes are on the crystal's structure and ground state.", "Another structure of this formula, one from the Materials Project in space group P-6m2, lies 5 meV per atom below the crystal.", "At its size, the gap in r²SCAN+rVV10 is typically 20 to 40% too narrow, by our tests, and can be under half the real one."]}, "run_times": {"this_property": ["Our DFT code, r²SCAN single point, 2 runs (6 atoms): 8 s (80 k-points) and 12 s (360 k-points) on 4 vCPUs (AMD EPYC).", "Our DFT code, r²SCAN single point with band energies, 3 runs (6 atoms, 80 k-points): from 9 s (bands at 10 k-points) to 15 s (bands at 100 k-points) on 4 vCPUs (AMD EPYC), summing to 34 s.", "Our DFT code, r²SCAN DFPT Γ-point phonons, permittivity and Born charges with their ground state (6 atoms, 144 k-points, further k-points of its own for the field's response): 37 s on 16 vCPUs (AMD EPYC)."]}}